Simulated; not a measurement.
{"formula": "Pb2Ni(PO4)2", "space_group": "P2_1/c", "property": "band gap", "method": {"name": "HSE06, without phonons or spin–orbit coupling, but for the values that name the coupling", "program": "dft", "known_error": "In our tests on 44 magnetic insulators of 3d metals, HSE06 missed the measured gap, mostly an edge of absorption, by 0.7 eV on average, and was usually too wide."}, "notes": ["Whether the gap is direct is judged in the zone of the magnetic cell, which is twice as large as the crystal's primitive cell and folds its bands.", "Excitations within a partly filled d shell can absorb light far below this gap.", "That is with the moments along c, and is only an estimate, since a magnet's band edges may be other states in the two methods.", "The remaining notes are on the crystal's structure and ground state.", "r²SCAN+U can choose the wrong magnetic order, or give one to a crystal that really has none."], "caution": "The crystal's structure or ground state is in some doubt; see the notes after the results.", "structure": {"cell": {"a": 5.295, "b": 15.493, "c": 8.464, "beta": 90.13}, "sites": [["Pb", "4e", 0.2357, 0.2366, 0.3183], ["Pb", "4e", 0.2503, 0.0074, 0.6764], ["Ni", "4e", 0.2846, 0.6353, 0.5202], ["P", "4e", 0.2409, 0.6653, 0.9051], ["P", "4e", 0.2564, 0.074, 0.0766], ["O", "4e", 0.0076, 0.1537, 0.5011], ["O", "4e", 0.0406, 0.1379, 0.1173], ["O", "4e", 0.1664, 0.6821, 0.7309], ["O", "4e", 0.1788, 0.5183, 0.6031], ["O", "4e", 0.3487, 0.0962, 0.9063], ["O", "4e", 0.4009, 0.7417, 0.9655], ["O", "4e", 0.3956, 0.5812, 0.925], ["O", "4e", 0.4897, 0.0968, 0.1831]], "relaxed_in": "r²SCAN+U (U = 2.4 eV on Ni)", "starting_structure": "a measured one from the Crystallography Open Database"}, "values": {"band_gap_eV": 5.07, "gap_type": "direct", "least_direct_gap_eV": 5.07, "band_gap_with_spin_orbit_eV": 4.75, "sizes_of_the_largest_moments_within_atomic_spheres_μB": {"Ni": 1.73}}, "ground_state": {"method": "r²SCAN+U", "program": "dft", "energy_above_hull_meV_per_atom": 0, "band_gap_eV": 4.15, "band_gap_with_spin_orbit_eV": 3.83, "magnetic_order": "antiferromagnetic"}, "notes_on_the_results": {"notes": ["The gap with spin–orbit coupling is HSE06's, less the 0.32 eV that the coupling takes from the gap in r²SCAN+U on this structure.", "The remaining notes are on the crystal's structure and ground state.", "The ground state's band edges weren't searched for again with spin–orbit coupling, so its gap with that may be too wide."]}, "run_times": {"this_property": ["HSE06 single point (104 atoms, 4 k-points, spin-polarised): 2.7 min on 32 vCPUs (AMD EPYC)."]}}